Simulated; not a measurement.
{"formula": "LaPd4In3", "space_group": "R-3m", "property": "orbital make-up of the electronic states", "method": {"name": "r²SCAN, with Löwdin's projections of the states", "program": "our DFT code", "known_error": "In our tests on 61 crystals, our DFT code and VASP agreed within 0.05 eV on a centre and 1 point on a share nine times in ten, but another choice of orbitals often changes a share by 10 to 60% of itself, and typically moves a centre by 0.1 eV, or by 0.3 for an early metal's d and 0.7 for a metal's p."}, "notes": ["Our DFT code projects the states on free atoms' orbitals, made orthogonal by Löwdin's method, and our own script averages over energy, so counts and shares are approximate.", "A shell's centre is the mean energy of the middle 80% of its filled states, over all its element's atoms, and its marks are the means around their 10% and 90% points. Its count includes its share of the bonds, so a formally empty shell has one too.", "Energies are from the Fermi level, and states are counted down to −12 eV, or −17 for La 5d, In 5s and In 5p. A shell may have gaps between its marks, so its centre is a mean and needn't be a level. Weight in a distant band can pull a mark far out, and the centre too.", "Densities of states are of both spins, and are converged to about 5%, except beside narrow peaks and in dips. Those at the Fermi level are averaged over about 0.1 eV, so beside a steep edge they take in its tail.", "The rest of the states lies in shells that aren't named, such as most elements' outer s, or in no orbital, as between the atoms. Most metals' empty p shells aren't projected on, so their neighbours' counts and shares take in part of that weight.", "The d shell of La is wide enough to take in part of the neighbours' states, so its weight in the filled states and at the Fermi level can be too high.", "The f shell of La is empty in the free atom, so its count is mixed in from other states, and its weight in the filled states and at the Fermi level depends much on the projection.", "These states are calculated without spin–orbit coupling, which would split In 5p."], "structure": {"cell": {"a": 4.564, "c": 26.839}, "sites": [["La", "3a", 0, 0, 0], ["Pd", "6c", 0, 0, 0.1332], ["Pd", "6c", 0, 0, 0.3995], ["In", "3b", 0, 0, 0.5], ["In", "6c", 0, 0, 0.2426]], "relaxed_in": "r²SCAN", "starting_structure": "a calculated one from the Alexandria database"}, "values": {"filled_shells": {"La 5d": {"electrons_per_atom": 1.9, "centre_eV": -2.06, "lower_mark_eV": -5.1, "upper_mark_eV": -0.2}, "La 4f": {"electrons_per_atom": 0.2, "centre_eV": -1.87, "lower_mark_eV": -3.9, "upper_mark_eV": -0.2}, "Pd 4d": {"electrons_per_atom": 9.3, "centre_eV": -3.15, "lower_mark_eV": -4.4, "upper_mark_eV": -2.0}, "In 5s": {"electrons_per_atom": 1.1, "centre_eV": -6.1, "lower_mark_eV": -8.4, "upper_mark_eV": -1.4}, "In 5p": {"electrons_per_atom": 2.0, "centre_eV": -3.26, "lower_mark_eV": -6.8, "upper_mark_eV": -0.5}}, "states_at_the_fermi_level_per_eV_per_atom": 0.47, "mean_states_per_eV_per_atom_in_ranges_from_the_fermi_level": {"−1.5 to 0 eV": 0.45, "−0.3 to 0 eV": 0.48, "0 to 0.3 eV": 0.5, "0 to 1.5 eV": 0.46}, "shares_at_the_fermi_level_percent": {"In 5p": 34, "La 5d": 23, "Pd 4d": 22, "In 5s": 6, "La 4f": 2, "the rest": 13}, "states_at_the_fermi_level_per_eV_per_atom_of_its_element": {"La 5d": 0.87, "La 4f": 0.078, "Pd 4d": 0.21, "In 5s": 0.081, "In 5p": 0.42}}, "ground_state": {"method": "r²SCAN", "program": "our DFT code", "energy_above_hull_meV_per_atom": 64, "magnetic_order": "none"}, "notes_on_the_results": {"notes": ["Within 1.5 eV of the Fermi level the density of states, per eV and atom and averaged over about 0.1 eV, is highest (0.62) at −0.70 eV. Within 1.5 eV of the Fermi level it is lowest (0.26) at −1.40 eV."]}, "run_times": {"this_property": ["Our DFT code, r²SCAN single point with density of states (8 atoms, 9×9×9 k-mesh, 17×17×17 k-mesh for the density of states): 17 s on 16 vCPUs (AMD EPYC)."]}}